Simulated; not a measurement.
{"material": "ZrB₂ on α-Ga₂O₃(11-20)", "family": "contacts to zinc oxide and gallium oxide", "design": {"semiconductor": "alpha-Ga2O3", "face": "(11-20)", "contact": "ZrB2"}, "name": "ZrB₂ on α-Ga₂O₃(11-20)", "semiconductor": "alpha-Ga2O3", "semiconductor_face": "(11-20)", "contact": "ZrB2", "contact_structure": "AlB₂ type", "contact_space_group": "P6/mmm", "spin": "none, so any magnetic order is left out", "terminating_element": null, "segregated_element": null, "method": "Periodic cells of alternating semiconductor and contact, each with two interfaces and its own orientation of the contact, which takes the strain. The learned potential PET-MAD chose each cell's endings and arrangement. Our DFT code then relaxed all but the semiconductor's middle in r²SCAN (PAW, 480 eV). A barrier joins r²SCAN's Fermi level to the bulk's HSE06 band edges through the electrostatic potential in that middle, with spin–orbit coupling in the valence edge. It and the interface energy are means of the cell's two interfaces. The interface energy is against the bulk semiconductor and the strained contact, whose strain energy is the learned potential's, at the chemical potentials given, which are in the middle of any range that is left free, and against the pure element for any added atoms. That with no reservoir has each cell at the potentials that favour it least, of those that the two crystals allow. A relaxation has settled once its forces are under 0.12 eV/Å and the next step promises under 0.03 eV, or once they are under 0.35 eV/Å and two steps have gained under 0.03 eV.", "check_against_measurements": {"summary": "This method failed its comparison with measurements on such contacts. Against published electron barriers of 28 contacts on ZnO and β-Ga₂O₃, it was 0.57 eV off (root mean square), and 0.28 eV too low on average. The difference between two contacts was 0.75 eV off, which is worse than the 0.25 eV of predicting none, as it makes barriers vary with the metal far more than measured ones do. Compounds and interface energies are unchecked. That comparison came before the search was made to favour stoichiometric faces, and a rerun of most of its cases was still worse than predicting none. The calculated gaps of ZnO and β-Ga₂O₃ are only 2.50 and 4.19 eV, against a measured 3.35 (as quoted in Allen's thesis, University of Canterbury, 2008) and 4.88 (as quoted by Mock et al., Physical Review B 96, 245205, 2017), so hole barriers are probably too low. So these values are this method's, and aren't known to be a real contact's.", "properties": {}}, "notes": ["every interface is clean and at 0 K; the search lets the outer 3 to 4 Å of each crystal mix, which for a reactive metal can take up most or all of the contact, as that may be only 11 Å thick", "the search is short and can miss the lowest arrangement, and the barriers have no image lowering or band bending", "the k-mesh is shifted to leave out the zone's centre, so states at a band's very edge aren't sampled; a negative barrier means that the Fermi level lies in the band, and its size is rough", "VASP supplied the band edges' small steps from the k-mesh to the true extrema, and the spin–orbit shift", "in choosing the cells, any more or less O than a stoichiometric face has was priced at whichever end of the semiconductor's range of chemical potentials favours it least"], "caution": "Some of these results are doubtful; see the notes after them.", "electron_barrier_eV": 0.47, "hole_barrier_eV": 4.15, "hse06_band_gap_eV": 4.62, "interface_energy_J_per_m2": -1.49, "interface_energy_with_no_reservoir_J_per_m2": 2.36, "values_are": "means over the cells", "cells_without_a_result": 0, "barrier_standard_error_eV": 0.27, "barrier_standard_error_is": "from the 0.27 eV by which such a contact's cells usually scatter", "chemical_potentials_against_the_elements_eV": {"Ga": -2.59, "O": -1.72, "Zr": -1.6, "B": -0.8}, "cells": [{"contact_face": "(11-20)", "contact_strains_percent": [5.1, -5.5], "area_angstrom2": 38.7, "formula": "B26Ga32O56Zr16", "electron_barrier_eV": 0.47, "hole_barrier_eV": 4.15, "interface_energy_J_per_m2": -1.49, "rough_electron_barriers_at_the_semiconductors_upper_and_lower_faces_from_the_field_in_its_middle_eV": [0.71, 0.23], "k_mesh": [6, 4, 1], "largest_force_eV_per_angstrom": 0.076, "relaxation_settled": true, "thickest_mixed_layer_angstrom": 0.9, "contact_atoms": 42, "contact_atoms_over_3.6_angstrom_from_the_semiconductors": 21, "structure_from_the_learned_potential": {"lattice_angstrom": [[5.325, 0.0, 0.0], [0.659, 7.264, 0.0], [-0.224, 3.538, 34.29]], "species": ["B", "Zr", "B", "Zr", "B", "B", "B", "B", "Zr", "Zr", "B", "B", "O", "Zr", "B", "Zr", "O", "O", "O", "O", "O", "O", "Ga", "Ga", "Ga", "Ga", "O", "O", "O", "O", "O", "O", "Ga", "Ga", "Ga", "Ga", "O", "O", "O", "O", "O", "O", "Ga", "Ga", "Ga", "Ga", "O", "O", "O", "O", "O", "O", "Ga", "Ga", "Ga", "Ga", "O", "O", "O", "O", "O", "O", "Ga", "Ga", "Ga", "Ga", "O", "O", "O", "O", "O", "O", "Ga", "Ga", "Ga", "Ga", "O", "O", "O", "O", "O", "O", "Ga", "Ga", "Ga", "Ga", "O", "O", "O", "O", "O", "O", "Ga", "Ga", "Ga", "Ga", "O", "O", "O", "O", "O", "B", "O", "Zr", "O", "Zr", "Zr", "Zr", "B", "B", "B", "B", "B", "B", "B", "B", "Zr", "Zr", "Zr", "Zr", "B", "B", "B", "B", "Zr", "Zr", "B", "B", "B", "B"], "cartesian_positions_angstrom": [[4.369, 6.523, -14.764], [2.102, 1.109, -14.729], [0.822, 6.511, -14.715], [2.418, 4.665, -14.685], [4.064, 2.88, -14.667], [0.505, 2.914, -14.67], [3.417, 6.536, -13.285], [1.715, 6.509, -13.205], [4.741, 1.019, -13.131], [5.036, 4.752, -13.105], [1.391, 2.926, -13.099], [3.158, 2.832, -13.012], [4.23, 6.672, -12.061], [1.99, 0.879, -11.501], [4.35, 2.776, -11.414], [2.248, 4.788, -11.341], [5.093, 1.706, -10.927], [4.188, 4.035, -10.823], [2.38, 6.504, -10.301], [2.668, 1.768, -9.742], [1.256, 4.171, -9.66], [5.176, 6.516, -9.409], [4.676, 4.761, -8.826], [4.148, 0.987, -8.8], [1.358, 2.585, -8.636], [1.631, 6.298, -8.594], [4.748, 2.911, -8.175], [0.825, 0.804, -7.962], [3.158, 5.419, -7.815], [0.527, 5.372, -7.218], [3.513, 0.711, -7.023], [2.154, 2.932, -6.987], [4.042, 2.573, -6.285], [4.366, 6.194, -6.253], [2.002, 4.671, -6.194], [1.651, 1.052, -6.191], [3.894, 4.336, -5.517], [2.456, 6.534, -5.51], [5.486, 1.827, -5.296], [2.828, 1.814, -4.743], [1.212, 4.34, -4.501], [5.12, 6.555, -4.534], [1.357, 2.582, -3.738], [4.298, 1.05, -3.738], [4.627, 4.682, -3.738], [1.687, 6.214, -3.738], [0.873, 0.713, -2.982], [4.781, 2.919, -2.982], [3.157, 5.448, -2.76], [5.819, 5.448, -2.225], [3.536, 0.713, -2.003], [2.119, 2.919, -2.003], [4.349, 6.214, -1.246], [1.965, 4.682, -1.246], [1.635, 1.05, -1.246], [4.019, 2.582, -1.246], [3.865, 4.345, -0.489], [2.449, 6.551, -0.489], [5.49, 1.816, -0.267], [2.827, 1.816, 0.267], [1.203, 4.345, 0.489], [5.111, 6.551, 0.489], [1.357, 2.582, 1.246], [4.298, 1.05, 1.246], [4.627, 4.682, 1.246], [1.687, 6.214, 1.246], [0.873, 0.713, 2.003], [4.781, 2.919, 2.003], [3.157, 5.448, 2.225], [0.494, 5.448, 2.76], [3.536, 0.713, 2.982], [2.119, 2.919, 2.982], [4.349, 6.214, 3.738], [1.965, 4.682, 3.738], [1.635, 1.05, 3.738], [4.019, 2.582, 3.738], [3.868, 4.343, 4.505], [2.457, 6.558, 4.522], [5.483, 1.808, 4.751], [2.814, 1.815, 5.276], [1.225, 4.337, 5.506], [5.118, 6.544, 5.513], [4.66, 4.648, 6.195], [1.34, 2.553, 6.241], [4.28, 1.063, 6.238], [1.682, 6.267, 6.228], [4.742, 2.922, 7.023], [0.851, 0.738, 7.082], [3.182, 5.468, 7.22], [0.502, 5.37, 7.764], [3.496, 0.704, 7.966], [2.086, 2.941, 8.021], [4.385, 6.226, 8.604], [2.056, 4.709, 8.645], [3.965, 2.562, 8.741], [1.544, 1.188, 8.886], [2.161, 6.54, 9.441], [3.781, 4.377, 9.578], [5.396, 1.992, 9.799], [2.838, 1.714, 10.232], [5.132, 6.529, 10.337], [1.336, 6.372, 10.603], [1.41, 4.977, 11.084], [4.315, 1.167, 11.443], [0.923, 0.189, 11.499], [4.622, 4.715, 11.582], [1.876, 4.623, 13.232], [1.582, 0.993, 13.237], [5.263, 2.839, 13.262], [3.536, 2.829, 13.265], [3.842, 6.38, 13.317], [5.492, 6.328, 13.446], [1.163, 6.418, 14.843], [0.849, 2.8, 14.824], [2.616, 2.815, 14.825], [2.922, 6.428, 14.841], [4.236, 0.995, 14.814], [4.534, 4.583, 14.873], [1.56, 0.98, 16.416], [1.886, 4.612, 16.425], [3.826, 6.424, 16.435], [3.501, 2.788, 16.422], [5.599, 6.439, 16.445], [5.275, 2.796, 16.43], [4.217, 0.97, 18.002], [4.556, 4.623, 18.004], [1.164, 6.433, 18.008], [0.834, 2.781, 17.99], [2.941, 6.438, 18.015], [2.603, 2.793, 17.986]]}, "structure_relaxed_in_r2scan": {"lattice_angstrom": [[5.325, 0.0, 0.0], [0.659, 7.264, 0.0], [-0.182, 3.506, 34.273]], "species": ["B", "Zr", "B", "Zr", "B", "B", "B", "B", "Zr", "Zr", "B", "B", "O", "Zr", "B", "Zr", "O", "O", "O", "O", "O", "O", "Ga", "Ga", "Ga", "Ga", "O", "O", "O", "O", "O", "O", "Ga", "Ga", "Ga", "Ga", "O", "O", "O", "O", "O", "O", "Ga", "Ga", "Ga", "Ga", "O", "O", "O", "O", "O", "O", "Ga", "Ga", "Ga", "Ga", "O", "O", "O", "O", "O", "O", "Ga", "Ga", "Ga", "Ga", "O", "O", "O", "O", "O", "O", "Ga", "Ga", "Ga", "Ga", "O", "O", "O", "O", "O", "O", "Ga", "Ga", "Ga", "Ga", "O", "O", "O", "O", "O", "O", "Ga", "Ga", "Ga", "Ga", "O", "O", "O", "O", "O", "B", "O", "Zr", "O", "Zr", "Zr", "Zr", "B", "B", "B", "B", "B", "B", "B", "B", "Zr", "Zr", "Zr", "Zr", "B", "B", "B", "B", "Zr", "Zr", "B", "B", "B", "B"], "cartesian_positions_angstrom": [[4.341, 6.539, -14.732], [2.07, 1.119, -14.674], [0.778, 6.521, -14.684], [2.397, 4.692, -14.651], [4.028, 2.883, -14.626], [0.469, 2.933, -14.64], [3.387, 6.555, -13.252], [1.678, 6.521, -13.178], [4.709, 1.041, -13.057], [5.015, 4.748, -13.059], [1.352, 2.942, -13.061], [3.121, 2.857, -12.987], [4.168, 6.619, -12.007], [1.965, 0.888, -11.476], [4.314, 2.782, -11.327], [2.239, 4.861, -11.346], [5.071, 1.724, -10.813], [4.145, 4.032, -10.729], [2.369, 6.53, -10.23], [2.653, 1.802, -9.692], [1.219, 4.223, -9.575], [5.156, 6.529, -9.348], [4.675, 4.749, -8.856], [4.136, 1.009, -8.81], [1.349, 2.606, -8.614], [1.615, 6.288, -8.571], [4.743, 2.911, -8.118], [0.828, 0.803, -7.92], [3.173, 5.42, -7.765], [0.537, 5.381, -7.164], [3.519, 0.72, -6.994], [2.145, 2.928, -6.944], [4.05, 2.573, -6.29], [4.374, 6.193, -6.264], [2.014, 4.674, -6.187], [1.656, 1.052, -6.19], [3.896, 4.326, -5.487], [2.468, 6.54, -5.477], [5.486, 1.828, -5.265], [2.826, 1.808, -4.711], [1.218, 4.343, -4.476], [5.12, 6.55, -4.512], [1.357, 2.582, -3.738], [4.298, 1.05, -3.738], [4.627, 4.682, -3.738], [1.687, 6.214, -3.738], [0.873, 0.713, -2.982], [4.781, 2.919, -2.982], [3.157, 5.448, -2.76], [5.819, 5.448, -2.225], [3.536, 0.713, -2.003], [2.119, 2.919, -2.003], [4.349, 6.214, -1.246], [1.965, 4.682, -1.246], [1.635, 1.05, -1.246], [4.019, 2.582, -1.246], [3.865, 4.345, -0.489], [2.449, 6.551, -0.489], [5.49, 1.816, -0.267], [2.827, 1.816, 0.267], [1.203, 4.345, 0.489], [5.111, 6.551, 0.489], [1.357, 2.582, 1.246], [4.298, 1.05, 1.246], [4.627, 4.682, 1.246], [1.687, 6.214, 1.246], [0.873, 0.713, 2.003], [4.781, 2.919, 2.003], [3.157, 5.448, 2.225], [0.494, 5.448, 2.76], [3.536, 0.713, 2.982], [2.119, 2.919, 2.982], [4.349, 6.214, 3.738], [1.965, 4.682, 3.738], [1.635, 1.05, 3.738], [4.019, 2.582, 3.738], [3.868, 4.348, 4.478], [2.453, 6.553, 4.496], [5.484, 1.81, 4.712], [2.819, 1.813, 5.244], [1.212, 4.329, 5.469], [5.128, 6.548, 5.473], [4.655, 4.657, 6.196], [1.345, 2.557, 6.24], [4.288, 1.058, 6.238], [1.687, 6.266, 6.237], [4.743, 2.921, 6.98], [0.861, 0.752, 7.035], [3.172, 5.463, 7.178], [0.508, 5.386, 7.724], [3.508, 0.692, 7.925], [2.091, 2.955, 7.982], [4.37, 6.218, 8.606], [2.049, 4.712, 8.67], [3.974, 2.58, 8.734], [1.558, 1.217, 8.894], [2.186, 6.568, 9.392], [3.804, 4.413, 9.507], [5.417, 2.021, 9.759], [2.876, 1.748, 10.18], [5.153, 6.54, 10.302], [1.37, 6.398, 10.573], [1.452, 4.999, 11.023], [4.339, 1.151, 11.432], [0.951, 0.233, 11.44], [4.63, 4.758, 11.592], [1.893, 4.614, 13.206], [1.598, 0.985, 13.225], [5.267, 2.81, 13.263], [3.535, 2.805, 13.272], [3.843, 6.361, 13.313], [5.513, 6.295, 13.414], [1.171, 6.396, 14.846], [0.864, 2.785, 14.818], [2.622, 2.813, 14.828], [2.926, 6.413, 14.84], [4.24, 0.972, 14.803], [4.539, 4.566, 14.864], [1.566, 0.966, 16.419], [1.889, 4.595, 16.436], [3.832, 6.406, 16.441], [3.51, 2.775, 16.423], [5.606, 6.419, 16.45], [5.281, 2.778, 16.431], [4.221, 0.953, 18.016], [4.565, 4.604, 18.02], [1.169, 6.419, 18.02], [0.84, 2.769, 17.996], [2.945, 6.419, 18.031], [2.612, 2.78, 17.994]]}}], "notes_on_the_results": {"notes": ["in cell 1 one or more of the contact's atoms have at least four O neighbours, as in their oxide, which the mixed layer's thickness can miss; the barrier is that of this reacted interface", "in cell 1 the two interfaces together hold much more O than the semiconductor's formula gives, as the search could add and remove atoms; a real contact with less O to draw on could have another barrier", "at electron barriers under 0.27 eV the Fermi level is inside r²SCAN's own conduction band, whose electrons may hold the barrier up", "a negative interface energy may mean that the two crystals gain by reacting, or may come from where a free chemical potential was put in its range. The barrier is that of the arrangements found, and another search could give a different one", "the search could add or remove atoms at the chemical potentials given, as if from a reservoir, and the interface energy includes what that gained; had the two crystals been their only source, with pure elements left over, the same cells would give 2.36 J/m², or less if those elements reacted in turn"]}, "run_times": ["structure search with the learned potential PET-MAD (130 atoms): 559 s on 16 vCPUs (AMD EPYC).", "r²SCAN relaxation in our DFT code (130 atoms): 173 s on 16 vCPUs (Intel Xeon).", "r²SCAN single point in our DFT code (130 atoms): 348 s on 16 vCPUs (Intel Xeon)."]}